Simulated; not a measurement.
{"material": "amorphous Bi₆₄La₂₁Nb₁₅ oxide", "family": "optical oxide films and glasses", "design": {"base": "Bi", "second": "Nb", "second_percent": 15, "third": "La", "third_percent": 21, "fourth": null, "fourth_percent": 0}, "nominal_atomic_percent": {"Bi": 24.15, "La": 7.92, "Nb": 5.66, "O": 62.26}, "method": "One cell of this glass, which learned potentials quenched from the melt and DFT then relaxed. One cell's values scatter about the glass's. Springs kept the hot anions from pairing. So fast a quench leaves more disorder than a real glass has, and the composition may really crystallise or unmix. VASP then calculated the cells in r²SCAN+rVV10 at one k-point, without spin. A cell counts as relaxed if no force is over 0.15 eV/Å. A learned potential proposes how the ions follow a strain or a field, and directions in which it slides are pinned. That can leave one cell's modulus a fifth too high. The moduli are Voigt's averages, an upper bound. Neighbours are counted within 1.32 times the cation's usual distance to its three nearest anions, and their means are over the cations. The mean bond length averages each kind of bond's median. The formation energy is from the elements' crystals and molecules, whose runs had their own cutoff and k-meshes, with no correction. ε∞ and the Born charges are plain r²SCAN's. ε∞ and the Born charges are from our DFT code, by perturbation theory on a 3×3×3 mesh, and the ions' part of κ from its r²SCAN+rVV10 forces at one k-point. For the charges and the ions' part, our DFT code first relaxed each cell's atoms and volume again, in r²SCAN+rVV10. ε∞, the other values and any relaxed structure shown are of the cells as VASP had relaxed them. The spectrum is VASP's r²SCAN+U, with a U of 3 eV on La's 4f shell, in Dudarev's form. It is of independent electrons on a 2×2×2 mesh, with the empty bands raised by HSE06's shift from r²SCAN+U's levels. Tauc's line is fitted where α is 30,000 to 200,000 per cm, and no gap is given where it ends well below the cells' lowest transitions. The index is at 633 nm, from our DFT code's ε∞, with that spectrum's dispersion.", "check_against_measurements": {"summary": "Against measurements on dense films and bulk glasses of oxides and oxynitrides, this method's mean error, and its root-mean-square error in a change, were: density 1% low and 5% (45 cases); Young's modulus 18% low and 21% (29 cases); index 1% high and 3% (34 cases); dielectric constant κ 3% low and 37% (76 cases); Tauc gap 13% low and 23% (31 cases, and 1 with no value). Over amorphous materials of all sorts, they were 1% high and 2% for 50 bond lengths, and 1% high and 13% for 53 coordination numbers. No formation energy or thermal conductivity was compared. Those cases had ε∞, the Born charges and the forces from VASP, so the index and κ with our DFT code's haven't been compared with measurements. Those cases had no U on La, so the Tauc gap and the index with it haven't been compared with measurements.", "properties": {"density": {"bar": "met", "least_change_taken_as_resolved": "12%"}, "Young's modulus": {"bar": "missed, with an error in a change of 21% (23% among films), against a bar of 11% and 64% for predicting no change", "least_change_taken_as_resolved": "26%"}, "refractive index": {"bar": "missed, with an error in a change of 4.1% among films, against a bar of 3.5% and 19% for predicting no change", "least_change_taken_as_resolved": "7%"}, "dielectric constant κ": {"bar": "missed, with an error in a change of 37% (45% among films), against a bar of 15% and 90% for predicting no change", "least_change_taken_as_resolved": "57%"}, "Tauc gap": {"bar": "missed, with an error in a change of 23%, against a bar of 9% and 39% for predicting no change", "least_change_taken_as_resolved": "26%"}, "mean bond length": {"bar": "missed, with an error in a change of 2.7% among films, against a bar of 2% and 22% for predicting no change", "least_change_taken_as_resolved": "4%"}, "mean coordination number": {"bar": "missed, with an error in a change of 13% (15% among films), against a bar of 10% and 69% for predicting no change", "least_change_taken_as_resolved": "17%"}}}, "doubts": ["Our DFT code's relaxation rearranged it, moving an atom by 1.3 Å, so the ions' part of its κ is of a different structure from its other values."], "atoms_in_the_cell": {"Bi": 24, "La": 8, "Nb": 6, "O": 63}, "density_g_per_cm3": 7.53, "youngs_modulus_gpa": 53.127, "mean_coordination": 5.868, "mean_bond_length_angstrom": 2.315, "formation_energy_ev_per_atom": -2.143, "static_dielectric_constant": 26.167, "refractive_index": 2.316, "tauc_gap_ev": 3.304, "bulk_modulus_gpa": 44.971, "shear_modulus_gpa": 20.385, "electronic_dielectric_constant": 5.018, "hse06_gap_between_levels_at_gamma_ev": 3.284, "failures": [], "structure_from_the_learned_potential": {"cubic_cell_side_angstrom": 12.151, "positions_angstrom": {"Bi": [[6.44, 11.539, 4.122], [8.854, 5.76, 7.262], [11.366, 2.486, 4.591], [4.024, 6.771, 2.557], [0.947, 8.843, 2.558], [6.948, 3.817, 4.09], [9.373, 6.951, 2.226], [11.279, 1.88, 8.871], [1.902, 1.993, 11.831], [10.33, 2.088, 1.048], [2.653, 8.306, 11.547], [4.958, 2.757, 9.84], [8.055, 4.295, 10.837], [3.297, 8.317, 8.28], [12.132, 5.239, 1.452], [12.009, 10.93, 11.027], [6.797, 8.55, 7.003], [1.951, 3.208, 7.291], [1.35, 5.856, 5.01], [3.573, 9.602, 5.179], [3.171, 2.941, 3.6], [9.765, 9.078, 5.037], [5.877, 1.624, 1.079], [1.269, 5.042, 10.05]], "La": [[4.846, 5.272, 6.675], [9.489, 11.013, 7.949], [8.811, 8.532, 10.776], [7.773, 2.29, 7.596], [5.731, 10.605, 9.848], [1.946, 11.674, 8.328], [3.413, 11.256, 1.128], [9.509, 10.966, 1.631]], "Nb": [[6.414, 8.968, 1.405], [12.128, 8.778, 8.312], [0.457, 0.038, 2.728], [4.859, 1.371, 6.419], [5.556, 6.561, 10.192], [8.231, 0.555, 11.022]], "O": [[11.577, 11.828, 9.068], [0.694, 1.487, 7.417], [11.691, 3.613, 2.793], [1.138, 9.647, 9.733], [8.492, 7.649, 5.827], [10.873, 9.179, 6.829], [1.466, 9.411, 7.185], [0.296, 4.083, 8.501], [0.762, 1.069, 4.292], [11.522, 10.506, 2.739], [5.413, 8.271, 9.269], [11.47, 7.107, 2.701], [10.077, 5.501, 0.878], [1.404, 9.696, 0.588], [11.585, 0.354, 0.802], [2.635, 3.336, 10.112], [1.82, 0.869, 1.717], [2.546, 5.712, 6.624], [1.907, 10.866, 3.098], [3.959, 1.403, 0.095], [10.676, 9.274, 9.52], [8.548, 10.551, 5.764], [6.143, 0.483, 7.395], [4.594, 9.058, 1.819], [4.493, 0.138, 5.067], [3.938, 10.361, 8.24], [7.824, 9.429, 8.748], [4.358, 8.026, 6.494], [8.484, 0.95, 1.044], [6.432, 0.064, 11.615], [5.128, 3.044, 2.808], [2.332, 7.23, 1.336], [3.839, 3.026, 5.567], [5.883, 4.539, 10.632], [3.466, 1.204, 7.69], [8.619, 4.222, 8.84], [4.632, 7.016, 11.701], [9.741, 1.758, 10.973], [5.558, 9.699, 4.537], [5.452, 3.214, 7.834], [1.612, 0.182, 10.744], [3.886, 10.016, 11.333], [6.787, 9.33, 11.761], [9.478, 8.588, 0.931], [7.953, 0.002, 9.273], [0.212, 7.046, 8.552], [6.878, 6.461, 7.631], [10.659, 0.972, 3.032], [7.474, 10.108, 2.536], [0.908, 3.758, 5.391], [0.171, 4.139, 11.61], [5.737, 5.36, 4.581], [9.221, 11.053, 11.431], [5.371, 12.101, 2.264], [6.482, 2.228, 5.431], [2.934, 7.889, 4.017], [7.524, 6.536, 10.514], [9.868, 1.3, 7.429], [2.732, 5.098, 3.523], [4.267, 5.881, 9.011], [8.243, 4.228, 6.02], [6.866, 7.265, 1.756], [7.206, 2.317, 10.334]]}}, "structure_relaxed_by_dft": {"cubic_cell_side_angstrom": 11.926, "positions_angstrom": {"Bi": [[7.041, 11.579, 4.631], [8.687, 5.813, 6.897], [10.987, 2.535, 4.629], [3.838, 6.736, 2.615], [0.764, 8.736, 2.401], [6.369, 3.548, 3.617], [9.435, 6.543, 2.084], [11.086, 1.724, 8.481], [1.841, 1.87, 11.669], [10.301, 2.475, 0.932], [2.544, 8.141, 11.16], [4.801, 2.729, 9.724], [8.014, 4.221, 10.546], [3.178, 7.546, 7.698], [0.533, 5.058, 1.551], [11.864, 10.696, 10.694], [6.446, 8.493, 6.854], [1.933, 3.476, 7.291], [1.158, 6.063, 4.952], [3.648, 9.719, 5.07], [2.526, 2.758, 3.726], [9.517, 8.9, 4.833], [5.77, 1.346, 1.049], [0.597, 4.803, 10.095]], "La": [[5.098, 5.037, 6.425], [9.21, 10.536, 8.069], [8.521, 8.559, 10.908], [7.754, 2.358, 7.28], [5.198, 10.563, 9.409], [1.862, 11.345, 7.81], [3.408, 10.92, 1.312], [9.292, 10.935, 1.513]], "Nb": [[6.395, 9.147, 2.379], [11.869, 8.492, 8.084], [0.324, 0.159, 2.75], [4.675, 1.253, 6.44], [5.468, 6.502, 9.974], [8.177, 0.742, 10.685]], "O": [[11.4, 11.343, 8.492], [0.999, 1.528, 7.316], [0.117, 3.217, 2.508], [1.222, 9.451, 9.402], [8.002, 7.578, 5.472], [10.316, 8.568, 6.876], [1.096, 9.227, 6.763], [11.875, 3.949, 8.308], [0.705, 1.145, 4.39], [11.192, 10.436, 2.728], [5.044, 8.164, 9.002], [11.402, 6.295, 2.982], [10.224, 5.16, 0.713], [1.321, 9.626, 0.441], [11.488, 0.576, 0.855], [2.318, 3.531, 10.059], [1.938, 0.888, 1.969], [2.702, 5.707, 6.353], [1.761, 10.549, 3.121], [3.972, 0.953, 11.878], [10.498, 8.872, 9.506], [8.582, 10.533, 5.789], [6.314, 0.169, 6.745], [4.436, 8.954, 2.368], [3.742, 0.083, 5.352], [3.851, 9.914, 7.283], [7.367, 9.613, 9.099], [4.646, 7.573, 6.05], [8.283, 0.974, 0.755], [6.432, 0.048, 10.846], [4.703, 2.569, 2.646], [2.212, 7.241, 1.232], [3.584, 2.779, 5.714], [5.762, 4.564, 10.331], [3.954, 0.766, 8.143], [8.567, 4.272, 8.535], [4.496, 6.904, 11.46], [9.405, 2.335, 10.792], [5.814, 9.819, 4.605], [5.401, 2.953, 7.681], [1.44, 0.322, 10.256], [3.844, 9.797, 11.168], [7.158, 9.551, 0.726], [9.887, 8.291, 1.014], [8.681, 0.725, 8.775], [0.531, 6.798, 8.31], [6.815, 6.488, 7.66], [10.37, 0.946, 3.152], [8.046, 9.926, 3.259], [0.93, 3.761, 5.361], [11.868, 3.239, 11.463], [5.036, 5.004, 4.139], [9.214, 11.042, 10.929], [5.622, 11.516, 2.217], [6.186, 2.135, 5.206], [2.44, 7.656, 4.003], [7.315, 6.663, 10.47], [10.061, 1.849, 6.581], [2.162, 5.06, 3.254], [4.19, 5.759, 8.617], [7.596, 4.373, 5.825], [6.73, 7.408, 2.499], [6.976, 2.363, 9.978]]}}, "run_times": ["r²SCAN response to a field in our DFT code, 8 runs (100 to 101 atoms): 41 to 48 s each on one H100.", "r²SCAN+rVV10 relaxation in our DFT code, 4 runs (100 to 101 atoms): 189 to 393 s each on 8 vCPUs (AMD EPYC, Intel Xeon).", "r²SCAN+rVV10 force constants in our DFT code, along moves proposed by the learned potential PET-MAD-S 1.6, 4 runs (100 to 101 atoms): 182 to 254 s each on 8 vCPUs (AMD EPYC)."]}